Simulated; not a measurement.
{"formula": "TaV2W3", "space_group": "P4/mmm", "property": "relaxed structure and formation energy", "method": {"name": "r²SCAN", "program": "dft", "known_error": "On alloys and other crystals with few anions or none in our tests, it missed measured formation enthalpies by 0.05 eV per atom and volumes by 1.5% on average. Its competing phases and elements may have used any of our builds. Put on one zero, their energies agreed within 0.13 meV per atom in nine of ten, but about one magnetic run in fifty ended in another state."}, "notes": ["A learned potential took the relaxation's first steps, and DFT finished it. No distortion of lower symmetry was looked for, except any that an order of spins or orbitals brings, so the crystal may be unstable against one.", "The values with spin–orbit coupling rest on a further run, with no atom moved. All the others leave it out.", "The hull is built from a list of measured and predicted phases of these elements, in the same method. Most of those were relaxed by a learned potential and then loosely by DFT, which in a few left the potential's cell as it was.", "In our tests the cohesive energies of 22 transition metals missed by 0.4 eV per atom on average, and a compound carries its elements' errors in proportion.", "The states at the Fermi level are averaged over about 0.1 eV.", "A label such as W1 counts that element's sites, in the structure's order.", "The formation energy is relative to bcc Ta, bcc V and bcc W.", "Our list of phases has no other structure of this formula, so none was compared."], "values": {"formation_energy_eV_per_atom": -0.059, "energy_above_hull_meV_per_atom": 67, "cohesive_energy_eV_per_atom": 6.93, "band_gap_eV": 0.0, "states_at_fermi_level_per_eV_per_atom": 0.81, "unenhanced_sommerfeld_coefficient_mJ_per_K2_per_mol_of_atoms": 1.91, "density_g_per_cm3": 15.15, "volume_Å3_per_atom": 15.24, "magnetic_order": "none", "formation_energy_with_spin_orbit_eV_per_atom": -0.053, "band_gap_with_spin_orbit_eV": 0.0, "states_at_fermi_level_with_spin_orbit_per_eV_per_atom": 0.83, "dimensions_of_bonding": 3, "is_polar": false, "nearest_neighbours_Å": {"V–W": 2.66, "Ta–W": 2.77}, "neighbours": {"Ta": "8 W at 2.77 Å, 4 Ta at 3.12 Å and 2 V at 3.16 Å", "V": "8 W (4 at 2.66 and 4 at 2.68 Å), 5 V (1 at 3.05 and 4 at 3.12 Å) and 1 Ta at 3.16 Å", "W1": "8 V at 2.68 Å and 6 W (2 at 3.02 and 4 at 3.12 Å)", "W2": "4 V at 2.66 Å, 4 Ta at 2.77 Å and 6 W (1 at 3.02, 4 at 3.12 and 1 at 3.35 Å)"}, "lowest_mixture_of_other_formulas": [{"formula": "VW3", "space_group": "Fm-3m", "share_of_atoms": 0.5, "formation_energy_eV_per_atom": -0.092, "structure_is_from": "the Materials Project"}, {"formula": "Ta2V3W", "space_group": "R-3m", "share_of_atoms": 0.417, "formation_energy_eV_per_atom": -0.171, "structure_is_from": "Alexandria"}, {"formula": "TaW2", "space_group": "I4/mmm", "share_of_atoms": 0.083, "formation_energy_eV_per_atom": -0.119, "structure_is_from": "OQMD"}], "energy_above_that_mixture_meV_per_atom": 67}, "structure": {"cell": {"a": 3.122, "c": 9.381}, "sites": [["Ta", "1a", 0, 0, 0], ["V", "2g", 0, 0, 0.3373], ["W", "1d", 0.5, 0.5, 0.5], ["W", "2h", 0.5, 0.5, 0.1783]], "relaxed_in": "r²SCAN", "before_relaxation": {"source": "a calculated one from the Alexandria database", "space_group": "P4/mmm", "cell": {"a": 3.14, "c": 9.435}, "sites": [["Ta", "1a", 0, 0, 0], ["V", "2g", 0, 0, 0.3375], ["W", "1d", 0.5, 0.5, 0.5], ["W", "2h", 0.5, 0.5, 0.1781]]}}, "notes_on_the_results": {"notes": ["No lower state came from starting with parallel or opposed spins."]}, "run_times": {"relaxation_and_ground_state": ["The learned potential PET-OMat, first guess at the structure, which DFT may not use (6 atoms): 9 s on 4 vCPUs (Intel Xeon).", "r²SCAN single point, 13 runs: from 6 s (6 atoms, 400 k-points, light settings) to 28 s (12 atoms, 200 k-points, spin-polarised, light settings) on 4 vCPUs (AMD EPYC), summing to 3.0 min.", "r²SCAN relaxation (6 atoms, 392 k-points, 5 steps): 15 s on 4 vCPUs (AMD EPYC).", "r²SCAN relaxation (6 atoms, 968 k-points, 4 steps): 6 s on 16 vCPUs (AMD EPYC).", "r²SCAN single point with band energies (6 atoms, 486 k-points, bands at 234 k-points): 18 s on 4 vCPUs (AMD EPYC).", "r²SCAN single point with density of states (6 atoms, 243 k-points, 1,944-point k-mesh for the density of states): 12 s on 4 vCPUs (AMD EPYC).", "r²SCAN+SOC single point with density of states (6 atoms, 243 k-points, 1,944-point k-mesh for the density of states): 9 s on 16 vCPUs (AMD EPYC).", "Together these used 19 vCPU-minutes."]}}